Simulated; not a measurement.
{"formula": "La3ScSb2", "space_group": "Immm", "property": "orbital make-up of the electronic states", "method": {"name": "r²SCAN+rVV10, with Löwdin's projections of the states", "program": "our DFT code", "known_error": "In our tests on 61 crystals, our DFT code and VASP agreed within 0.05 eV on a centre and 1 point on a share nine times in ten, but another choice of orbitals often changes a share by 10 to 60% of itself, and typically moves a centre by 0.1 eV, or by 0.3 for an early metal's d and 0.7 for a metal's p."}, "notes": ["Our DFT code projects the states on free atoms' orbitals, made orthogonal by Löwdin's method, and our own script averages over energy, so counts and shares are approximate.", "A shell's centre is the mean energy of the middle 80% of its filled states, over all its element's atoms, and its marks are the means around their 10% and 90% points. Its count includes its share of the bonds, so a formally empty shell has one too.", "Energies are from the Fermi level, and states are counted down to −12 eV, or −17 for La 5d, Sc 3d, Sb 5s and Sb 5p. A shell may have gaps between its marks, so its centre is a mean and needn't be a level. Weight in a distant band can pull a mark far out, and the centre too.", "Densities of states are of both spins, and are converged to about 5%, except beside narrow peaks and in dips. Those at the Fermi level are averaged over about 0.1 eV, so beside a steep edge they take in its tail.", "The rest of the states lies in shells that aren't named, such as most elements' outer s, or in no orbital, as between the atoms. Most metals' empty p shells aren't projected on, so their neighbours' counts and shares take in part of that weight.", "The d shells of La and Sc are wide enough to take in part of the neighbours' states, so their weight in the filled states and at the Fermi level can be too high.", "The f shell of La is empty in the free atom, so its count is mixed in from other states, and its weight in the filled states and at the Fermi level depends much on the projection.", "These states are calculated without spin–orbit coupling, which would split Sb 5p.", "The remaining notes are on the crystal's structure and ground state.", "r²SCAN+rVV10 can give a metal moments that are too large, or that the real one lacks, and can choose the wrong order."], "values": {"filled_shells": {"La 5d": {"electrons_per_atom": 2.3, "centre_eV": -1.76, "lower_mark_eV": null, "upper_mark_eV": -0.2}, "La 4f": {"electrons_per_atom": 0.1, "centre_eV": -1.53, "lower_mark_eV": -3.9, "upper_mark_eV": -0.2}, "Sc 3d": {"electrons_per_atom": 1.8, "centre_eV": -1.17, "lower_mark_eV": -4.0, "upper_mark_eV": -0.2}, "Sb 5s": {"electrons_per_atom": 1.5, "centre_eV": -9.48, "lower_mark_eV": -9.8, "upper_mark_eV": -9.0}, "Sb 5p": {"electrons_per_atom": 3.7, "centre_eV": -2.78, "lower_mark_eV": -3.8, "upper_mark_eV": -1.9}}, "states_at_the_fermi_level_per_eV_per_atom": 0.87, "mean_states_per_eV_per_atom_in_ranges_from_the_fermi_level": {"−1.5 to 0 eV": 0.64, "−0.3 to 0 eV": 0.88, "0 to 0.3 eV": 0.91, "0 to 1.5 eV": 1.17}, "shares_at_the_fermi_level_percent": {"La 5d": 64, "Sc 3d": 19, "La 4f": 5, "Sb 5p": 3, "the rest": 8}, "states_at_the_fermi_level_per_eV_per_atom_of_its_element": {"La 5d": 1.11, "La 4f": 0.085, "Sc 3d": 0.99, "Sb 5s": 0.011, "Sb 5p": 0.085}}, "structure": {"cell": {"a": 4.424, "b": 4.783, "c": 17.477}, "sites": [["La", "2a", 0, 0, 0], ["La", "4j", 0.5, 0, 0.1775], ["Sc", "2c", 0.5, 0.5, 0], ["Sb", "4j", 0.5, 0, 0.3694]], "relaxed_in": "r²SCAN+rVV10", "starting_structure": "a calculated one from the Alexandria database"}, "ground_state": {"method": "r²SCAN+rVV10", "program": "our DFT code", "energy_above_hull_meV_per_atom": 53, "magnetic_order": "ferromagnetic"}, "notes_on_the_results": {"notes": ["Part of La 5d lies far down, among the s bands, which pull its lower mark down to −5.6 eV, so that isn't given as a value.", "Within 1.5 eV of the Fermi level the density of states, per eV and atom and averaged over about 0.1 eV, is highest (2.33) at the upper end of that range. Within 1.5 eV of the Fermi level it is lowest (0.22) at the lower end of that range."]}, "run_times": {"this_property": ["Our DFT code, r²SCAN+rVV10 single point with density of states (6 atoms, 8×8×8 k-mesh, 15×15×15 k-mesh for the density of states, spin-polarised): 78 s on 16 vCPUs (AMD EPYC)."]}}